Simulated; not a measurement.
{"formula": "Sr5(AsO4)3Cl", "space_group": "P6_3/m", "property": "large polarons", "method": {"name": "r²SCAN, by Fröhlich's model and Feynman's solution of it, from the band masses, the Born charges and the vibrations at Γ", "program": "dft", "known_error": "In our tests on six simple semiconductors and halides, the electrons' coupling lay within 20% of the value that follows from measurements in five (listed by Devreese, arXiv:cond-mat/0004497) and was half of it in CuCl (whose measured phonon we took from memory), and holes, edges of d or f bands and compounds of Pb, Bi or Po weren't tested."}, "notes": ["Spin–orbit coupling is left out. Where an edge is made of the levels of As, other than s levels, it can change that carrier's mass severalfold, and the other values change with the mass.", "Masses are in electron masses, at the polar phonons' energy from each band edge, and α is the Fröhlich coupling. The model leaves out short-range forces, which can trap a carrier whatever its α.", "The remaining notes are on the crystal's structure and ground state.", "The gap in r²SCAN is typically 20 to 30% too narrow, by our tests."], "structure": {"cell": {"a": 10.23, "c": 7.267}, "sites": [["Sr", "4f", "1/3", "2/3", 0.0023], ["Sr", "6h", 0.2519, 0.0001, 0.25], ["As", "6h", 0.4078, 0.3745, 0.25], ["O", "6h", 0.1554, 0.6658, 0.25], ["O", "6h", 0.5285, 0.1279, 0.25], ["O", "12i", 0.0948, 0.3552, 0.5638], ["Cl", "2b", 0, 0, 0]], "relaxed_in": "r²SCAN", "starting_structure": "a calculated one from the Materials Project"}, "values": {"electron_frohlich_coupling": 3.03, "electron_polaron_binding_meV": 131, "electron_polaron_mass_m_e": 0.87, "hole_frohlich_coupling": null, "hole_polaron_binding_meV": null, "hole_polaron_mass_m_e": null, "mean_longitudinal_polar_phonon_meV": 42}, "ground_state": {"method": "r²SCAN", "program": "dft", "energy_above_hull_meV_per_atom": 0, "magnetic_order": "none"}, "notes_on_the_results": {"notes": ["ε∞ is 2.98 and ε₀ is 10.1, and 1/ε∞ − 1/ε₀, as a mean over directions, is 0.236. The longitudinal polar modes that screen most lie between 19 and 109 meV. One mean stands for them only roughly.", "Electrons, at Γ: the conductivity mass is 0.46, and α uses ⟨√m⟩² = 0.45. Summed over the polar modes, α is 3.03, and with a mean phonon of 42 meV the length √(ħ/2mω) is 14.2 Å. The polaron is bound by 131 meV, and its mass is 0.87.", "Holes, at M: the conductivity mass is 5.4, and α uses ⟨√m⟩² = 6.3. Summed over the polar modes, α is 11.39, and with a mean phonon of 41 meV the length √(ħ/2mω) is 3.8 Å. The polaron is bound by 689 meV, and its mass is 2100. With the band's anisotropy, the coupling adds to the polaron's mass, to first order, as α = 15.16 would in a round band. By direction and band, the masses run from about 2.3 to 57 or more, so one mass stands for them only roughly. The polaron's binding and mass are unsure, since so strongly coupled a carrier may well trap itself and hop, which a large polaron's model doesn't describe. None of these numbers for the holes counts as a value, since in some directions their band turns back short of the energy at which its mass is fitted, so that the fitted masses jump from one direction to the next.", "Each band within 0.12 eV of an edge is calculated out to 0.4 Å⁻¹ from it, and interpolated smoothly between the calculated directions. The conductivity mass is from the carriers' mean squared speed in those bands, by Boltzmann's weights. Their kT is set to two fifths of the phonons' energy, so that a parabolic band's current would be carried at that energy.", "For the coupling and the range of masses, a band is taken as a parabola in each direction, which understates α and the polaron's mass where it flattens further out. Where it doesn't reach the phonons' energy, the parabola is fitted where it comes nearest to that, and is rough. In the coupling, a split-off band counts by its Boltzmann factor at 300 K, or is left out if it's over 0.04 eV away and flat in some direction. A polaron's mass is the conductivity mass times the factor that Feynman's whole solution gives for the ellipsoid that best fits its band."]}, "run_times": {"this_property": ["r²SCAN DFPT Γ-point phonons, permittivity and Born charges with their ground state (42 atoms, 36 k-points, further k-points of its own for the field's response): 5.4 min on 16 vCPUs (Intel Xeon).", "r²SCAN single point with band energies, 2 runs (42 atoms, 36 k-points): 42 s (bands at 49 k-points) and 82 s (bands at 91 k-points) on 16 vCPUs (Intel Xeon).", "Together these used 2.0 vCPU-hours."]}}